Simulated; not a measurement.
{"formula": "MgRh3B2", "space_group": "P6/mmm", "property": "relaxed structure and formation energy", "method": {"name": "r²SCAN", "program": "dft", "known_error": "On alloys and other crystals with few anions or none in our tests, it missed measured formation enthalpies by 0.05 eV per atom and volumes by 1.5% on average. Its competing phases and elements may have used any of our builds. Put on one zero, their energies agreed within 0.13 meV per atom in nine of ten, but about one magnetic run in fifty ended in another state."}, "notes": ["A learned potential took the relaxation's first steps, and DFT finished it. No distortion of lower symmetry was looked for, except any that an order of spins or orbitals brings, so the crystal may be unstable against one.", "The hull is built from a list of measured and predicted phases of these elements, in the same method. Most of those were relaxed by a learned potential and then loosely by DFT, which in a few left the potential's cell as it was.", "In our tests the cohesive energies of 22 transition metals missed by 0.4 eV per atom on average, and a compound carries its elements' errors in proportion.", "The states at the Fermi level are averaged over about 0.1 eV.", "The formation energy is relative to hcp Mg, fcc Rh and α-rhombohedral B.", "Our list of phases has no other structure of this formula, so none was compared."], "values": {"formation_energy_eV_per_atom": -0.514, "energy_above_hull_meV_per_atom": 23, "cohesive_energy_eV_per_atom": 5.58, "band_gap_eV": 0.0, "states_at_fermi_level_per_eV_per_atom": 0.17, "unenhanced_sommerfeld_coefficient_mJ_per_K2_per_mol_of_atoms": 0.41, "density_g_per_cm3": 7.86, "volume_Å3_per_atom": 12.49, "magnetic_order": "none", "dimensions_of_bonding": 3, "is_polar": false, "nearest_neighbours_Å": {"Rh–B": 2.14, "Mg–Mg": 2.87}, "neighbours": {"Mg": "2 Mg at 2.87 Å and 12 Rh at 3.10 Å", "Rh": "4 B at 2.14 Å, 6 Rh (4 at 2.75 and 2 at 2.87 Å) and 4 Mg at 3.10 Å", "B": "6 Rh at 2.14 Å [BRh₆ trigonal prism]"}, "lowest_mixture_of_other_formulas": [{"formula": "Mg2Rh5B3", "space_group": "P4/mbm", "share_of_atoms": 0.833, "formation_energy_eV_per_atom": -0.557, "structure_is_by_analogy": true}, {"formula": "RhB", "space_group": "P6_3/mmc", "share_of_atoms": 0.167, "formation_energy_eV_per_atom": -0.435, "structure_is_from": "the Materials Project"}], "energy_above_that_mixture_meV_per_atom": 23}, "structure": {"cell": {"a": 5.494, "c": 2.868}, "sites": [["Mg", "1a", 0, 0, 0], ["Rh", "3g", 0.5, 0, 0.5], ["B", "2c", "1/3", "2/3", 0]], "relaxed_in": "r²SCAN", "before_relaxation": {"source": "a calculated one, made by putting other elements into a structure from the Materials Project or the Crystallography Open Database and relaxing it with the learned potential PET-OMat", "space_group": "P6/mmm", "cell": {"a": 5.532, "c": 2.873}, "sites": [["Mg", "1a", 0, 0, 0], ["Rh", "3g", 0.5, 0, 0.5], ["B", "2c", "1/3", "2/3", 0]]}}, "notes_on_the_results": {"notes": ["The relaxed crystal is itself among the listed phases, one built by analogy with a form of CaRh₃B₂.", "No lower state came from starting with parallel spins."]}, "run_times": {"relaxation_and_ground_state": ["r²SCAN single point, 5 runs (6 atoms): from 5 s (588 k-points, spin-polarised, light settings) to 11 s (1,377 k-points) on 4 vCPUs (Intel Xeon), summing to 33 s.", "r²SCAN relaxation, 2 runs (6 atoms): 7 s (1,377 k-points, 4 steps) and 8 s (637 k-points, 5 steps) on 4 vCPUs.", "r²SCAN single point with band energies (6 atoms, 686 k-points, bands at 242 k-points): 6 s on 4 vCPUs (AMD EPYC 9R45).", "Together these used 3.6 vCPU-minutes."]}}